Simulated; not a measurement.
{"formula": "(NH4)2Cd3(SO4)3(OH)2·2H2O", "space_group": "Cmc2_1", "property": "relaxed structure and formation energy", "method": {"name": "r²SCAN+rVV10", "program": "dft", "known_error": "On layered crystals in our tests, it missed measured formation enthalpies by 0.08 eV per atom and volumes by 1.9% on average. Its competing phases and elements may have used any of our builds. Put on one zero, their energies agreed within 0.13 meV per atom in nine of ten, but about one magnetic run in fifty ended in another state."}, "notes": ["DFT took every step of the relaxation. No distortion of lower symmetry was looked for, except any that an order of spins or orbitals brings, so the crystal may be unstable against one.", "The hull is built from a list of measured and predicted phases of these elements, in the same method. Most of those were relaxed by a learned potential and then loosely by DFT, which in a few left the potential's cell as it was.", "The formation energy leaves out zero-point energy, which matters with so much hydrogen, and in our tests those of compounds rich in N–H bonds lay 0.06 to 0.19 eV per atom below their measured enthalpies.", "A label such as H1 counts that element's sites, in the structure's order.", "The gap in r²SCAN+rVV10 is typically 20 to 30% too narrow, by our tests."], "values": {"formation_energy_eV_per_atom": -1.202, "energy_above_hull_meV_per_atom": 0, "cohesive_energy_eV_per_atom": 3.86, "band_gap_eV": 4.16, "gap_is_direct": false, "least_direct_gap_eV": 4.19, "density_g_per_cm3": 3.34, "volume_Å3_per_atom": 9.57, "magnetic_order": "none", "dimensions_of_bonding": 2, "is_polar": true, "nearest_neighbours_Å": {"H–O": 0.97, "N–H": 1.03, "S–O": 1.47, "Cd–O": 2.23}, "neighbours": {"N": "4 H at 1.03 Å", "H1 and H3": "1 O at 0.97 Å, facing 1 O at 2.02 to 2.03 Å (O–H···O 154 to 164°)", "H2": "1 O at 0.97 Å, facing 2 O at 2.38 Å (O–H···O 148°)", "H4, H7 and H8": "1 N at 1.03 Å, facing 1 O at 1.88 to 1.97 Å (N–H···O 158 to 161°)", "H5": "1 O at 1.00 Å, facing 1 O at 1.61 Å (O–H···O 172°)", "H6": "1 N at 1.03 Å, facing 1 O at 2.07 Å (N–H···O 150°)", "Cd1 and Cd2": "6 O at 2.23 to 2.35 Å [CdO₆ octahedron, angles 77 to 104°]", "S1 and S2": "4 O at 1.47 to 1.50 Å", "O1, O2, O5, O6, O8 and O9": "1 S at 1.48 to 1.50 Å and 1 Cd at 2.25 to 2.35 Å (S–O–Cd 118 to 139°)", "O3 and O4": "1 H at 0.97 Å and 3 Cd at 2.23 to 2.27 Å", "O7": "2 H at 0.97 and 1.00 Å (108° apart) and 1 Cd at 2.31 Å", "O10": "1 S at 1.47 Å"}, "shortest_distances_of_other_pairs_Å": {"Cd–Cd": 3.35}, "lowest_mixture_of_other_formulas": [{"formula": "(NH4)2SO4", "space_group": "Pna2_1", "share_of_atoms": 0.395, "formation_energy_eV_per_atom": -0.92, "structure_is_from": "the Materials Project"}, {"formula": "Cd2(SO4)(OH)2", "space_group": "P2_1/c", "share_of_atoms": 0.289, "formation_energy_eV_per_atom": -1.432, "structure_is_from": "the Materials Project"}, {"formula": "CdSO4·H2O", "space_group": "P2_1/c", "share_of_atoms": 0.237, "formation_energy_eV_per_atom": -1.428, "structure_is_from": "the Materials Project"}, {"formula": "H2O", "space_group": "R-3", "share_of_atoms": 0.079, "formation_energy_eV_per_atom": -1.067, "structure_is_from": "the Materials Project"}], "energy_above_that_mixture_meV_per_atom": -1}, "measured": ["Measured at an unlisted temperature: a = 18.906 Å, b = 7.948 Å and c = 9.981 Å (Yin, Acta Crystallographica E, 2011; COD 2230167). The relaxed volume is 3.0% smaller. In the measured cell, the relaxed fractional coordinates put every atom but H within 0.16 Å of its measured place, and every H within 0.77 Å. A measured place of H is often rough, above all where it was found with X-rays, which hardly see H and put it too near the atom that it is bonded to. One S atom's 4 nearest O in the measured crystal lie at a mean of 1.45 Å, and in the relaxed one the same atoms lie at a mean of 1.48 Å. Either the calculation or the measurement may be at fault, since published coordinates are often much less sure than the cell.", "Measured: volume 9.87 Å³/atom (296 K, diffraction)."], "structure": {"cell": {"a": 18.59, "b": 7.877, "c": 9.93}, "sites": [["N", "8b", 0.1881, 0.0467, -0.0126], ["H", "4a", 0, 0.1799, 0.5259], ["H", "4a", 0, 0.4757, 0.7751], ["H", "8b", 0.0963, 0.1706, 0.7219], ["H", "8b", 0.1737, 0.0308, 0.5666], ["H", "8b", 0.1759, 0.2453, 0.7215], ["H", "8b", 0.176, 0.1707, 0.0091], ["H", "8b", 0.1602, 0.0053, 0.9042], ["H", "8b", 0.242, -0.0355, 0.4662], ["Cd", "4a", 0, 0.1882, 0.2631], ["Cd", "8b", 0.0901, 0.4521, 0.5566], ["S", "4a", 0, 0.1971, 0.9287], ["S", "8b", 0.1796, 0.2903, 0.2727], ["O", "4a", 0, 0.0762, 0.0431], ["O", "4a", 0, 0.1011, 0.7985], ["O", "4a", 0, 0.2858, 0.4758], ["O", "4a", 0, 0.4576, 0.1934], ["O", "8b", 0.0653, 0.3042, 0.9307], ["O", "8b", 0.1234, 0.1545, 0.2737], ["O", "8b", 0.1342, 0.2133, 0.6635], ["O", "8b", 0.1648, 0.4161, 0.3799], ["O", "8b", 0.1796, 0.3759, 0.1391], ["O", "8b", 0.2496, 0.2096, 0.2968]], "relaxed_in": "r²SCAN+rVV10", "before_relaxation": {"source": "a measured one from the Crystallography Open Database", "space_group": "Cmc2_1", "cell": {"a": 18.906, "b": 7.948, "c": 9.981}, "sites": [["N", "8b", 0.1921, 0.0385, 0], ["H", "4a", 0, 0.1896, 0.5024], ["H", "4a", 0, 0.4922, 0.7636], ["H", "8b", 0.0985, 0.2025, 0.7167], ["H", "8b", 0.1538, 0.0244, 0.5188], ["H", "8b", 0.1695, 0.2468, 0.7156], ["H", "8b", 0.1883, 0.1388, 0.0412], ["H", "8b", 0.195, 0.0543, 0.9108], ["H", "8b", 0.2312, 0.0147, 0.529], ["Cd", "4a", 0, 0.191, 0.2653], ["Cd", "8b", 0.0884, 0.4606, 0.5514], ["S", "4a", 0, 0.1897, 0.9313], ["S", "8b", 0.1764, 0.3, 0.273], ["O", "4a", 0, 0.0795, 0.0464], ["O", "4a", 0, 0.0902, 0.8069], ["O", "4a", 0, 0.291, 0.4752], ["O", "4a", 0, 0.4555, 0.1893], ["O", "8b", 0.0621, 0.2964, 0.9299], ["O", "8b", 0.1223, 0.1661, 0.2734], ["O", "8b", 0.1329, 0.2327, 0.6675], ["O", "8b", 0.1589, 0.4252, 0.3746], ["O", "8b", 0.1794, 0.3814, 0.1411], ["O", "8b", 0.2446, 0.2229, 0.301]]}}, "notes_on_the_results": {"notes": ["Through its 6 O, Cd1 shares corners with 4 Cd (Cd–O–Cd 119 to 122°) and 4 S. Through its 6 O, Cd2 shares an edge with 1 Cd, and corners with 2 Cd (Cd–O–Cd 119 to 122°) and 3 S. Through its 4 O, S1 shares corners with 4 Cd. Through its 4 O, S2 shares corners with 3 Cd. That count leaves out N.", "The strongest bonds, judged by their lengths, form layers and separate NH₄ groups, and the shortest contact between those is H–O at 1.61 Å. That joins two of one kind of part, and not parts of different kinds. Between atoms other than H it is O–O at 2.60 Å.", "Started from a learned potential's guess instead, DFT ends with 24 of the 76 atoms over 0.15 Å from the places that are given, by up to 1.03 Å for H. That is 197 meV higher for all 76 atoms together.", "The formation energy is relative to N₂ molecules, H₂ molecules, hcp Cd, orthorhombic S₈ and O₂ molecules.", "Another structure of this formula, one from the Materials Project in space group Cmc2_1 too, lies 3 meV per atom above the crystal, which counts as a tie, and has nearly the same volume.", "No moments survive from a start with parallel spins.", "The band gap is indirect, from a point near k = (1, 0, 0.42) to Γ. The least direct gap lies at Γ. Here k is in the reciprocal axes of the conventional cell."]}, "run_times": {"relaxation_and_ground_state": ["The learned potential PET-MAD, first guess at the structure, which DFT may not use (76 atoms): 56 s on 4 vCPUs (AMD EPYC).", "r²SCAN+rVV10 single point, 2 runs (76 atoms, 3×3×3 k-mesh, spin-polarised): 24 to 32 s each on 16 vCPUs (AMD EPYC).", "r²SCAN+rVV10 relaxation, 6 runs (76 atoms): from 15 s (12 k-points, 3 steps) to 58 s (3×3×3 k-mesh, 11 steps) on 16 vCPUs, summing to 3.5 min.", "r²SCAN+rVV10 single point with band energies, 3 runs (76 atoms, 3×3×3 k-mesh): from 21 s (bands at 8 k-points) to 41 s (bands at 34 k-points) on 16 vCPUs (AMD EPYC), summing to 91 s.", "Together these used 98 vCPU-minutes."]}}